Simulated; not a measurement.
{"material": "ZrO2 with Ti on 6.25% of the cation sites, as a (111) film at 0% biaxial strain", "series": ["Fluorite oxides with 2 Ti on cation sites, in a cell of 32 formula units, as a (111) film at 0% strain: the host changes", "ZrO2 with 2 X on cation sites, in a cell of 32 formula units, as a (111) film at 0% strain: the element X changes", "ZrO2 with n Ti on cation sites, in a cell of 32 formula units, as a (111) film at 0% strain: the number n changes", "ZrO2 with 2 Ti on cation sites, in a cell of 32 formula units, as a (111) film: the strain changes"], "method": "Plane-wave PAW DFT in our DFT code, with static nuclei, in a neutral periodic cell of 32 formula units, Zr30Ti2O64. Structures were searched with the learned potential PET-MAD, which also proposed the steps, and relaxed on r²SCAN+rVV10's forces at the k-point (¼, ¼, ¼). Values in r²SCAN, PBEsol and LDA are each relaxed again in that functional, on its own lattice, and HSE06's are single points on the r²SCAN+rVV10 structures. Energies, gaps and charges are taken on four k-points that include Γ, after a search for lower electronic states, which also tries spin in the main method, and in the others if the gap is narrow. A gap is between the last filled and the first empty level there, a defect's included. The smooth cutoff is centred at 570 eV, or 510 eV in HSE06. The film is a bulk cell with no surfaces, whose plane is held at this strain from the same composition's stress-free polar phase (positive is tensile). It can stretch and shear out of that plane. The polar phase's long axis is a, its polar and spacer layers alternate along b, and its polar axis is c. Space groups are those of the pure oxides. The starting state was tested for a plateau by relaxing its atoms further, towards 0.001 eV/Å, and then its cell if they moved, and any fall of over 0.5 meV per formula unit was kept. The reversed states and any minimum on a route weren't tested so. The cations are in one fixed quasi-random arrangement. Coordinations are Hoppe's effective ones, with their weighted bond lengths. The dopants' and vacancies' sites aren't searched again in the reversed state, so it can differ in energy. Uniform reversal is a climbing elastic band on which the rows of anions along c are held in step, as is the ions' net shift along a and b. The atoms are otherwise free. A barrier is its top over the starting state. That top wasn't tested for a second unstable direction, so a lower way may lie beside it. The polarisation is half the charge that a reversal moves along c, by Berry phases. Those phases, and the images' and the reversed state's energies, are at (¼, ¼, ¼). The steepest slope is the field along c at which the band's own path would run downhill throughout. Nothing is relaxed in a field, so it only estimates the intrinsic coercive field. Real films switch by nuclei and moving walls, at lower fields. The free path holds no atoms, and its barrier depends on the cell's size. It was searched with PET-MAD, on which its way between the saddles rests. The other methods have only the saddle that is highest in the main one.", "known_errors": ["The checks against measurements give mean differences, for r²SCAN+rVV10 unless another method is named. Our marks were set beforehand. A value's is in brackets, and changes between compositions or stresses have to be within 50% of their size, with 80% going the right way.", "The polarisation by the tetragonal route, against spontaneous ones inferred from Y-doped HfO2 films: 12% off on 3 values (mark 20%). This met our marks.", "That polarisation, against √3 times the remanent one of (111) HfO2 films with Ce, Y or Zr: 2.1 times as large on 5 values (mark 20%); the changes are 46% off; 2 of 2 go the right way. This missed our marks. A remanent value counts only the part of a film that is polar and switches.", "The steepest slope of a uniform reversal's energy against its polarisation, on the route where it's least, against the coercive fields along c of (111) HfO2 films with Ce, Y or Zr: 7.7 times as large on 5 values (mark 50%). This missed our marks. Films switch by nuclei and moving walls.", "Barriers have no measured values. Other dopants weren't checked, nor the effects of vacancies or strain.", "VASP's r²SCAN+rVV10 differs by 4% on 22 barriers (of 74 meV per formula unit on average).", "In undoped crystals, on 24 barriers (of 106 meV per formula unit on average), the differences from the RPA are 5% for r²SCAN+rVV10, 7% for r²SCAN, 5% for PBEsol, 9% for LDA and 12% for HSE06.", "The free path is searched twice, the second time harder, and the lower sound one is kept. ", "Our DFT code warns that the Berry phases' mesh is coarse, but 2×2×4 k-points changed 15 polarisations by 0.3% at most.", "Another quasi-random arrangement of the dopants changed 48 uniform barriers by 11% on average, and 37 meV per formula unit at most."], "doubts": ["Some of these results are doubtful; see the notes after them."], "starting_state": {"r²SCAN+rVV10": {"a_b_c_A": [5.267, 5.037, 5.064], "volume_per_cation_site_A3": 33.59, "by_element": {"Ti": {"coordination": 5.7, "bond_A": 2.006, "bader_charge_e": 2.35}, "Zr": {"coordination": 6.7, "bond_A": 2.143, "bader_charge_e": 2.69}, "O": {"coordination": 3.4, "bond_A": 2.131, "bader_charge_e": -1.33}}, "mean_anion_shifts_from_fluorite_A": {"tetragonal_along_a": 0.365, "polar_along_c": 0.28, "antipolar_along_c": 0.278}, "mean_stress_in_the_plane_GPa": -0.3}, "gap_eV": {"r²SCAN+rVV10": 3.42, "HSE06": 4.69}}, "uniform_reversal": {"by the tetragonal structure": {"motion": "The threefold oxygens go back through their fluorite sites, and the same layers end polar.", "barrier_meV_per_formula_unit": {"r²SCAN+rVV10": 37.0, "r²SCAN": 35.7, "PBEsol": 37.4, "LDA": 37.5, "HSE06": 34.4}, "polarisation_uC_per_cm2": {"r²SCAN+rVV10": 52.8, "r²SCAN": 49.3, "PBEsol": 53.9, "LDA": 56.9}, "steepest_slope_as_a_field_there_and_back_MV_per_cm": {"r²SCAN+rVV10": [9.0, 9.5], "r²SCAN": [7.8, 9.4], "PBEsol": [9.2, 9.5], "LDA": [10.4, 10.0]}, "reversed_state's_energy_meV_per_formula_unit": {"r²SCAN+rVV10": 2.7, "r²SCAN": 3.0, "PBEsol": 2.4, "LDA": 2.5}, "r²SCAN+rVV10": {"tetragonal_minimum": "yes", "polarisation_normal_to_the_film_uC_per_cm2": 30.8, "anions'_mean_travel_against_the_cations_A": 0.561, "effective_charge_of_an_anion_over_that_travel_e": -1.97, "images": {"charge_switched_uC_per_cm2": [0.0, 7.6, 14.9, 22.0, 28.6, 40.5, 52.8, 65.4, 77.8, 83.6, 90.6, 97.8, 105.5], "energy_meV_per_formula_unit": [0.0, 6.2, 19.4, 30.3, 33.5, 26.0, 19.5, 27.8, 37.2, 34.3, 23.1, 9.3, 2.7], "largest_force_left_eV_per_A": 0.03}}, "top": {"r²SCAN+rVV10": {"a_b_c_A": [5.245, 5.071, 5.081], "angles_deg": [89.5, 90.1, 89.9], "volume_per_cation_site_A3": 33.79, "by_element": {"Ti": {"coordination": 4.5, "bond_A": 1.93, "bader_charge_e": 2.34}, "Zr": {"coordination": 6.3, "bond_A": 2.133, "bader_charge_e": 2.69}, "O": {"coordination": 3.1, "bond_A": 2.117, "bader_charge_e": -1.34}}, "mean_anion_shifts_from_fluorite_A": {"tetragonal_along_a": 0.324, "polar_along_c": -0.128, "antipolar_along_c": -0.101}, "mean_stress_in_the_plane_GPa": -0.1}, "gap_eV": {"r²SCAN+rVV10": 3.57, "HSE06": 4.85}}}, "with the layers changing roles": {"motion": "The spacer layers turn polar as the polar ones turn into spacers. Halfway is the Pbcn structure, or the tetragonal one where the antipolar shift vanishes.", "barrier_meV_per_formula_unit": {"r²SCAN+rVV10": 37.6, "r²SCAN": 33.9, "PBEsol": 38.5, "LDA": 38.3, "HSE06": 34.6}, "polarisation_uC_per_cm2": {"r²SCAN+rVV10": 52.7, "r²SCAN": 49.0, "PBEsol": 53.8, "LDA": 56.9}, "steepest_slope_as_a_field_there_and_back_MV_per_cm": {"r²SCAN": [9.0, 8.9], "PBEsol": [10.0, 9.7], "LDA": [10.8, 10.5]}, "reversed_state's_energy_meV_per_formula_unit": {"r²SCAN+rVV10": 0.0, "r²SCAN": 0.0, "PBEsol": 0.0, "LDA": 0.0}, "no_field": "In r²SCAN+rVV10 the band takes another way, or is too irregular for one.", "antipolar_shift_near_halfway_A": {"r²SCAN+rVV10": 0.02, "r²SCAN": 0.03, "PBEsol": 0.03, "LDA": 0.01}, "r²SCAN+rVV10": {"polarisation_normal_to_the_film_uC_per_cm2": 30.7, "anions'_mean_travel_against_the_cations_A": 0.561, "effective_charge_of_an_anion_over_that_travel_e": -1.97, "images": {"charge_switched_uC_per_cm2": [0.0, 8.4, 18.0, 30.0, 26.8, 30.2, 31.5, 50.5, 65.9, 75.7, 88.2, 97.1, 105.3], "energy_meV_per_formula_unit": [0.0, 7.8, 26.8, 37.7, 36.9, 37.7, 37.6, 28.2, 33.9, 37.7, 25.2, 7.6, 0.0], "largest_force_left_eV_per_A": 0.05}}, "top": {"r²SCAN+rVV10": {"a_b_c_A": [5.256, 5.06, 5.068], "angles_deg": [89.8, 90.1, 89.9], "volume_per_cation_site_A3": 33.7, "by_element": {"Ti": {"coordination": 4.9, "bond_A": 1.949, "bader_charge_e": 2.35}, "Zr": {"coordination": 6.2, "bond_A": 2.13, "bader_charge_e": 2.69}, "O": {"coordination": 3.1, "bond_A": 2.115, "bader_charge_e": -1.34}}, "mean_anion_shifts_from_fluorite_A": {"tetragonal_along_a": 0.323, "polar_along_c": 0.114, "antipolar_along_c": 0.099}, "mean_stress_in_the_plane_GPa": -1.0}, "gap_eV": {"r²SCAN+rVV10": 3.58, "HSE06": 4.86}}}, "across the cation planes": {"motion": "The threefold oxygens go on through a plane of cations, by the Pbcm structure. That moves charge the opposite way to the other two routes.", "barrier_meV_per_formula_unit": {"r²SCAN+rVV10": 121.0, "r²SCAN": 134.9, "PBEsol": 124.6, "LDA": 122.0, "HSE06": 153.4}, "polarisation_uC_per_cm2": {"r²SCAN+rVV10": 68.3, "r²SCAN": 71.1, "PBEsol": 67.8, "LDA": 66.6}, "steepest_slope_as_a_field_there_and_back_MV_per_cm": {"r²SCAN+rVV10": [12.7, 13.1], "r²SCAN": [13.4, 13.8], "PBEsol": [13.4, 13.8], "LDA": [13.9, 14.4]}, "reversed_state's_energy_meV_per_formula_unit": {"r²SCAN+rVV10": 0.1, "r²SCAN": 0.1, "PBEsol": 0.2, "LDA": 0.2}, "r²SCAN+rVV10": {"polarisation_normal_to_the_film_uC_per_cm2": 39.9, "anions'_mean_travel_against_the_cations_A": 0.708, "effective_charge_of_an_anion_over_that_travel_e": -2.02, "images": {"charge_switched_uC_per_cm2": [0.0, 8.9, 19.9, 33.3, 49.7, 68.2, 87.4, 103.5, 116.8, 127.8, 136.6], "energy_meV_per_formula_unit": [0.0, 7.8, 32.7, 67.9, 103.9, 120.8, 103.6, 67.7, 31.6, 7.4, 0.1], "largest_force_left_eV_per_A": 0.04}}, "top": {"r²SCAN+rVV10": {"a_b_c_A": [5.286, 4.988, 5.011], "angles_deg": [91.3, 90.4, 90.3], "volume_per_cation_site_A3": 33.02, "by_element": {"Ti": {"coordination": 5.5, "bond_A": 1.981, "bader_charge_e": 2.34}, "Zr": {"coordination": 6.1, "bond_A": 2.13, "bader_charge_e": 2.68}, "O": {"coordination": 3.0, "bond_A": 2.104, "bader_charge_e": -1.33}}, "mean_anion_shifts_from_fluorite_A": {"tetragonal_along_a": 0.364, "polar_along_c": 0.627, "antipolar_along_c": 0.627}, "mean_stress_in_the_plane_GPa": 2.0}, "gap_eV": {"r²SCAN+rVV10": 3.54, "HSE06": 4.74}}}}, "easiest_uniform_route": {"r²SCAN+rVV10": "by the tetragonal structure or with the layers changing roles (within 2 meV)", "r²SCAN": "with the layers changing roles or by the tetragonal structure (within 2 meV)", "PBEsol": "by the tetragonal structure or with the layers changing roles (within 2 meV)", "LDA": "by the tetragonal structure or with the layers changing roles (within 2 meV)", "HSE06": "by the tetragonal structure or with the layers changing roles (within 2 meV)"}, "lowest_free_path_found": {"search": "PET-MAD relaxed 14 paths, towards 3 reversed states. The one that was kept, by its r²SCAN+rVV10 top, began as the route with the layers changing roles, taken as a moving front. It has 2 high summits in PET-MAD, of which r²SCAN+rVV10 refined 2.", "barrier_meV_per_formula_unit": {"r²SCAN+rVV10": 30.2, "r²SCAN": 27.2, "PBEsol": 31.6, "LDA": 32.3, "HSE06": 25.4}, "r²SCAN+rVV10": {"barrier_eV_per_cell": 0.97, "barrier_over_the_lowest_uniform_one": 0.82, "rows_of_oxygen_at_the_top": {"under a fifth of the way": 1, "on their way": 8, "over four fifths of the way": 7}}, "top": {"r²SCAN+rVV10": {"a_b_c_A": [5.262, 5.057, 5.075], "angles_deg": [89.7, 89.9, 89.8], "volume_per_cation_site_A3": 33.76, "by_element": {"Ti": {"coordination": 4.8, "bond_A": 1.925, "bader_charge_e": 2.35}, "Zr": {"coordination": 6.3, "bond_A": 2.131, "bader_charge_e": 2.69}, "O": {"coordination": 3.1, "bond_A": 2.115, "bader_charge_e": -1.34}}, "mean_anion_shifts_from_fluorite_A": {"tetragonal_along_a": 0.329, "polar_along_c": -0.116, "antipolar_along_c": 0.111}, "mean_stress_in_the_plane_GPa": -1.0}, "gap_eV": {"r²SCAN+rVV10": 3.69, "HSE06": 4.97}}}, "changes": {"from": "ZrO2 with Ti on 6.25% of the cation sites, stress-free", "the barrier to uniform reversal by the tetragonal structure, in meV per formula unit": {"r²SCAN+rVV10": -0.7, "r²SCAN": -0.5, "PBEsol": -0.5, "LDA": -0.8, "HSE06": -0.8, "methods_agree_on_the_sign": "too close to tell"}, "the barrier to uniform reversal with the layers changing roles, in meV per formula unit": "Not compared, as the two cases' bands pass by different structures halfway.", "the barrier to uniform reversal across the cation planes, in meV per formula unit": {"r²SCAN+rVV10": 3.7, "r²SCAN": 3.8, "PBEsol": 3.1, "LDA": 4.9, "HSE06": 3.0, "methods_agree_on_the_sign": "yes"}, "the barrier on the lowest free path found, in meV per formula unit": {"r²SCAN+rVV10": 1.5, "r²SCAN": 1.1, "PBEsol": 1.4, "LDA": 1.7, "HSE06": 0.8, "methods_agree_on_the_sign": "too close to tell", "note": "In the other case the free path's top may not be its true saddle."}, "the polarisation that reverses by the tetragonal structure, in μC/cm²": {"r²SCAN+rVV10": 0.0, "r²SCAN": -0.1, "PBEsol": 0.0, "LDA": 0.1, "methods_agree_on_the_sign": "too close to tell"}, "the polarisation that reverses across the cation planes, in μC/cm²": {"r²SCAN+rVV10": 0.0, "r²SCAN": 0.1, "PBEsol": 0.1, "LDA": 0.0, "methods_agree_on_the_sign": "too close to tell"}}, "r²SCAN+rVV10_structure_at_the_top_by_the_tetragonal_structure": {"cell_A": [[10.491, 0.06, 0.026], [-0.038, 10.141, 0.026], [-0.038, 0.06, 10.162]], "fractional_positions": {"Ti": "0.9921 0.9983 0.0287; 0.2603 0.5011 0.2780", "Zr": "0.9956 0.0057 0.5248; 0.0030 0.2462 0.2687; 0.0081 0.2411 0.7806; 0.9909 0.5020 0.0272; 0.9925 0.5054 0.5262; 0.0030 0.7513 0.2757; 0.0097 0.7494 0.7787; 0.2596 0.0073 0.2769; 0.2577 0.9997 0.7777; 0.2443 0.2485 0.0311; 0.2426 0.2516 0.5270; 0.2547 0.5022 0.7786; 0.2454 0.7420 0.0296; 0.2407 0.7467 0.5222; 0.4916 0.0058 0.0268; 0.4910 0.0036 0.5282; 0.5078 0.2489 0.2799; 0.5031 0.2496 0.7770; 0.4942 0.5060 0.0264; 0.4922 0.5025 0.5257; 0.5067 0.7467 0.2759; 0.5072 0.7465 0.7739; 0.7558 0.0009 0.2750; 0.7577 0.0056 0.7767; 0.7414 0.2465 0.0232; 0.7439 0.2459 0.5270; 0.7578 0.5025 0.2781; 0.7595 0.5059 0.7763; 0.7443 0.7478 0.0283; 0.7452 0.7498 0.5289", "O": "0.1486 0.1209 0.1566; 0.1031 0.1311 0.4049; 0.1470 0.1200 0.6551; 0.0965 0.1034 0.9103; 0.0839 0.3549 0.1188; 0.1671 0.3792 0.3726; 0.0864 0.3600 0.6258; 0.1633 0.3506 0.8732; 0.1529 0.6137 0.1626; 0.0955 0.6334 0.4091; 0.1467 0.6187 0.6533; 0.1055 0.6124 0.9050; 0.0830 0.8643 0.1157; 0.1575 0.8704 0.3753; 0.0888 0.8623 0.6266; 0.1728 0.8462 0.8684; 0.3976 0.1390 0.1492; 0.3539 0.1332 0.4013; 0.3954 0.1346 0.6496; 0.3497 0.1306 0.9014; 0.3306 0.3989 0.1404; 0.4099 0.3861 0.3847; 0.3391 0.3882 0.6367; 0.4079 0.3839 0.8908; 0.4008 0.6421 0.1397; 0.3450 0.6267 0.3880; 0.3957 0.6367 0.6411; 0.3551 0.6323 0.8944; 0.3347 0.8940 0.1269; 0.4102 0.8844 0.3820; 0.3372 0.8905 0.6274; 0.4188 0.8908 0.8774; 0.6478 0.1180 0.1483; 0.6032 0.1156 0.3992; 0.6457 0.1169 0.6492; 0.6016 0.1194 0.8991; 0.5851 0.3618 0.1296; 0.6621 0.3607 0.3794; 0.5861 0.3599 0.6283; 0.6603 0.3646 0.8788; 0.6481 0.6169 0.1490; 0.6005 0.6159 0.3981; 0.6465 0.6181 0.6487; 0.6050 0.6185 0.8986; 0.5891 0.8639 0.1303; 0.6616 0.8600 0.3793; 0.5900 0.8624 0.6291; 0.6678 0.8614 0.8790; 0.9023 0.1221 0.1387; 0.8522 0.1363 0.3903; 0.8969 0.1353 0.6431; 0.8507 0.1418 0.8901; 0.8377 0.3812 0.1332; 0.9161 0.3917 0.3767; 0.8338 0.3927 0.6258; 0.9136 0.3927 0.8766; 0.8979 0.6288 0.1510; 0.8496 0.6347 0.3987; 0.8976 0.6343 0.6508; 0.8559 0.6383 0.8992; 0.8417 0.8819 0.1366; 0.9089 0.8891 0.3859; 0.8421 0.8872 0.6380; 0.9219 0.8978 0.8899"}}, "notes_on_the_results": {"doubts": ["In r²SCAN+rVV10 the band with the layers changing roles turns sharply at its highest image, which thus wasn't climbing when the band ended. So that barrier is only that image's height, and may be no saddle's."]}, "run_times": ["tighter r²SCAN+rVV10 relaxations of the phases in our DFT code, 6 runs (96 atoms): 53 to 159 s each on 8 vCPUs (AMD EPYC, Intel Xeon).", "one route's r²SCAN+rVV10 relaxations and elastic bands in our DFT code, with starts and steps from PET-MAD, 3 runs (96 atoms): 645 to 2,151 s each on 8 vCPUs (Intel Xeon).", "a search for paths with PET-MAD, and its r²SCAN+rVV10 saddles in our DFT code, 2 runs (96 atoms): 836 to 1,836 s each on 16 vCPUs (Intel Xeon).", "r²SCAN+rVV10 single points in our DFT code, with a search for lower electronic states and Bader charges (96 atoms): 2,736 s on 8 vCPUs (Intel Xeon).", "the phases, bands and saddle relaxed again in r²SCAN, in our DFT code, with steps from PET-MAD (96 atoms): 2,722 s on 8 vCPUs (Intel Xeon).", "tighter r²SCAN relaxations of the phases in our DFT code (96 atoms): 415 s on 8 vCPUs (Intel Xeon).", "r²SCAN single points in our DFT code, with a search for lower electronic states (96 atoms): 1,574 s on 8 vCPUs (Intel Xeon).", "the phases, bands and saddle relaxed again in PBEsol, in our DFT code, with steps from PET-MAD (96 atoms): 1,309 s on 8 vCPUs (Intel Xeon).", "tighter PBEsol relaxations of the phases in our DFT code (96 atoms): 230 s on 8 vCPUs (AMD EPYC).", "PBEsol single points in our DFT code, with a search for lower electronic states (96 atoms): 186 s on 8 vCPUs (AMD EPYC).", "the phases, bands and saddle relaxed again in LDA, in our DFT code, with steps from PET-MAD (96 atoms): 2,083 s on 8 vCPUs (AMD EPYC).", "tighter LDA relaxations of the phases in our DFT code (96 atoms): 872 s on 8 vCPUs (Intel Xeon).", "LDA single points in our DFT code, with a search for lower electronic states (96 atoms): 186 s on 8 vCPUs (AMD EPYC).", "HSE06 single points in our DFT code, with a search for lower electronic states (96 atoms): 2,702 s on 16 vCPUs (Intel Xeon).", "r²SCAN+rVV10 single points in our DFT code, with a search for lower electronic states and Berry phases (96 atoms): 1,208 s on 8 vCPUs (AMD EPYC).", "r²SCAN single points in our DFT code, with a search for lower electronic states and Berry phases (96 atoms): 2,849 s on 8 vCPUs (Intel Xeon).", "PBEsol single points in our DFT code, with a search for lower electronic states and Berry phases (96 atoms): 702 s on 8 vCPUs (Intel Xeon).", "LDA single points in our DFT code, with a search for lower electronic states and Berry phases (96 atoms): 540 s on 8 vCPUs (Intel Xeon)."]}